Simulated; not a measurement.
{"formula": "ErFe4Ge2", "space_group": "Pnnm", "property": "orbital make-up of the electronic states", "method": {"name": "r²SCAN, with Löwdin's projections of the states", "program": "our DFT code", "known_error": "In our tests on 61 crystals, our DFT code and VASP agreed within 0.05 eV on a centre and 1 point on a share nine times in ten, but another choice of orbitals often changes a share by 10 to 60% of itself, and typically moves a centre by 0.1 eV, or by 0.3 for an early metal's d and 0.7 for a metal's p."}, "notes": ["Our DFT code projects the states on free atoms' orbitals, made orthogonal by Löwdin's method, and our own script averages over energy, so counts and shares are approximate.", "A shell's centre is the mean energy of the middle 80% of its filled states, over all its element's atoms, and its marks are the means around their 10% and 90% points. Its count includes its share of the bonds, so a formally empty shell has one too.", "Energies are from the Fermi level, and states are counted down to −12 eV, or −17 for Er 5d, Ge 4s and Ge 4p. A shell may have gaps between its marks, so its centre is a mean and needn't be a level. Weight in a distant band can pull a mark far out, and the centre too.", "Densities of states are of both spins, and are converged to about 5%, except beside narrow peaks and in dips. Those at the Fermi level are averaged over about 0.1 eV, so beside a steep edge they take in its tail.", "The rest of the states lies in shells that aren't named, such as most elements' outer s, or in no orbital, as between the atoms. Most metals' empty p shells aren't projected on, so their neighbours' counts and shares take in part of that weight.", "The d shell of Er is wide enough to take in part of the neighbours' states, so its weight in the filled states and at the Fermi level can be too high.", "The remaining notes are on the crystal's structure and ground state.", "Er is calculated as trivalent, with its 4f electrons held in the core, so their moment and levels are left out. Its PAW file is pslibrary's, regenerated with an added f projector that was set by agreement with VASP.", "r²SCAN puts the magnetic metals Cr, Fe and Co too low in energy beside many of their compounds, so one that has been made can seem unstable, most of all where that element is among its competing phases.", "r²SCAN can give a metal moments that are too large, or that the real one lacks, and can choose the wrong order."], "values": {"filled_shells": {"Er 5d": {"electrons_per_atom": 2.4, "centre_eV": -2.64, "lower_mark_eV": -8.0, "upper_mark_eV": -0.5}, "Fe 3d": {"electrons_per_atom": 6.8, "centre_eV": -2.46, "lower_mark_eV": -4.4, "upper_mark_eV": -0.7}, "Ge 4s": {"electrons_per_atom": 1.4, "centre_eV": -9.46, "lower_mark_eV": -10.5, "upper_mark_eV": -5.2}, "Ge 4p": {"electrons_per_atom": 3.3, "centre_eV": -3.53, "lower_mark_eV": -5.7, "upper_mark_eV": -1.0}}, "states_at_the_fermi_level_per_eV_per_atom": 0.45, "mean_states_per_eV_per_atom_in_ranges_from_the_fermi_level": {"−1.5 to 0 eV": 0.98, "−0.3 to 0 eV": 0.49, "0 to 0.3 eV": 0.4, "0 to 1.5 eV": 0.53}, "shares_at_the_fermi_level_percent": {"Fe 3d": 64, "Ge 4p": 16, "Er 5d": 12, "Ge 4s": 1, "the rest": 7}, "states_at_the_fermi_level_per_eV_per_atom_of_its_element": {"Er 5d": 0.38, "Fe 3d": 0.5, "Ge 4s": 0.017, "Ge 4p": 0.24}}, "structure": {"cell": {"a": 6.663, "b": 7.686, "c": 4.054}, "sites": [["Er", "2a", 0, 0, 0], ["Fe", "4g", 0.1419, 0.3768, 0], ["Fe", "4g", 0.44, 0.1468, 0], ["Ge", "4g", 0.2528, 0.6843, 0]], "relaxed_in": "r²SCAN", "starting_structure": "a calculated one from the Materials Project"}, "ground_state": {"method": "r²SCAN", "program": "our DFT code", "energy_above_hull_meV_per_atom": 34, "magnetic_order_without_4f_moments": "ferromagnetic"}, "notes_on_the_results": {"notes": ["Within 1.5 eV of the Fermi level the density of states, per eV and atom and averaged over about 0.1 eV, is highest (1.35) at −0.85 eV. Within 1.5 eV of the Fermi level it is lowest (0.39) at +0.25 eV."]}, "run_times": {"this_property": ["Our DFT code, r²SCAN single point with density of states (14 atoms, 270 k-points, 1,440-point k-mesh for the density of states, spin-polarised): 1.7 min on 16 vCPUs (AMD EPYC)."]}}